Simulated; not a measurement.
{"formula": "ScHf2AgN", "space_group": "P4/mmm", "property": "relaxed structure and formation energy", "method": {"name": "r²SCAN", "program": "dft", "known_error": "On compounds other than oxides and halides in our tests, it missed measured formation enthalpies by 0.06 eV per atom and volumes by 1.6% on average. Its competing phases and elements may have used any of our builds. Put on one zero, their energies agreed within 0.13 meV per atom in nine of ten, but about one magnetic run in fifty ended in another state."}, "notes": ["A learned potential took the relaxation's first steps, and DFT finished it. No distortion of lower symmetry was looked for, except any that an order of spins or orbitals brings, so the crystal may be unstable against one.", "The values with spin–orbit coupling rest on a further run, with no atom moved. All the others leave it out.", "The hull is built from a list of measured and predicted phases of these elements, in the same method. Most of those were relaxed by a learned potential and then loosely by DFT, which in a few left the potential's cell as it was.", "In our tests the cohesive energies of 22 transition metals missed by 0.4 eV per atom on average, and a compound carries its elements' errors in proportion.", "The states at the Fermi level are averaged over about 0.1 eV.", "Our list of phases has no other structure of this formula, so none was compared."], "values": {"formation_energy_eV_per_atom": -0.856, "energy_above_hull_meV_per_atom": 98, "cohesive_energy_eV_per_atom": 5.74, "band_gap_eV": 0.0, "states_at_fermi_level_per_eV_per_atom": 0.35, "unenhanced_sommerfeld_coefficient_mJ_per_K2_per_mol_of_atoms": 0.82, "density_g_per_cm3": 10.21, "volume_Å3_per_atom": 17.04, "magnetic_order": "none", "formation_energy_with_spin_orbit_eV_per_atom": -0.857, "band_gap_with_spin_orbit_eV": 0.0, "states_at_fermi_level_with_spin_orbit_per_eV_per_atom": 0.35, "dimensions_of_bonding": 3, "is_polar": false, "nearest_neighbours_Å": {"Hf–N": 2.2, "Sc–N": 2.2, "Hf–Ag": 3.11}, "neighbours": {"Sc": "2 N at 2.20 Å (180° apart), 8 Hf at 3.11 Å and 4 Ag at 3.11 Å", "Hf": "2 N at 2.20 Å (180° apart), 4 Sc at 3.11 Å, 4 Ag at 3.11 Å and 4 Hf at 3.11 Å", "Ag": "8 Hf at 3.11 Å and 4 Sc at 3.11 Å [cuboctahedron]", "N": "2 Sc at 2.20 Å and 4 Hf at 2.20 Å [NSc₂Hf₄ octahedron]"}, "lowest_mixture_of_other_formulas": [{"formula": "Hf6N", "space_group": "P-31c", "share_of_atoms": 0.327, "formation_energy_eV_per_atom": -0.611, "structure_is_from": "OQMD"}, {"formula": "ScAg2", "space_group": "I4/mmm", "share_of_atoms": 0.3, "formation_energy_eV_per_atom": -0.292, "structure_is_from": "the Materials Project"}, {"formula": "Sc5HfN6", "space_group": "C2/m", "share_of_atoms": 0.24, "formation_energy_eV_per_atom": -2.196, "structure_is_from": "Alexandria"}, {"formula": "Hf3N", "space_group": "P6_322", "share_of_atoms": 0.133, "formation_energy_eV_per_atom": -1.051, "structure_is_from": "Alexandria"}], "energy_above_that_mixture_meV_per_atom": 98}, "structure": {"cell": {"a": 4.402, "c": 4.397}, "sites": [["Sc", "1a", 0, 0, 0], ["Hf", "2e", 0, 0.5, 0.5], ["Ag", "1c", 0.5, 0.5, 0], ["N", "1b", 0, 0, 0.5]], "relaxed_in": "r²SCAN", "before_relaxation": {"source": "a calculated one from the Alexandria database", "space_group": "P4/mmm", "cell": {"a": 4.42, "c": 4.422}, "sites": [["Sc", "1a", 0, 0, 0], ["Hf", "2e", 0, 0.5, 0.5], ["Ag", "1c", 0.5, 0.5, 0], ["N", "1b", 0, 0, 0.5]]}}, "notes_on_the_results": {"notes": ["The formation energy is relative to hcp Sc (ferromagnetic in r²SCAN, unlike the real metal; the moments lower that metal by about 40 meV per Sc atom), hcp Hf, fcc Ag and N₂ molecules.", "No lower state came from starting with parallel spins."]}, "run_times": {"relaxation_and_ground_state": ["The learned potential PET-MAD, first guess at the structure, which DFT may not use (5 atoms): 11 s on 4 vCPUs (AMD EPYC).", "r²SCAN single point, 5 runs (5 atoms): from 8 s (360 k-points, light settings) to 16 s (1,008 k-points) on 4 vCPUs (Intel Xeon), summing to 61 s.", "r²SCAN relaxation (5 atoms, 432 k-points, 5 steps): 15 s on 4 vCPUs (Intel Xeon).", "r²SCAN single point with band energies (5 atoms, 500 k-points, bands at 249 k-points): 25 s on 4 vCPUs (Intel Xeon).", "r²SCAN single point with density of states (5 atoms, 250 k-points, 2,000-point k-mesh for the density of states): 20 s on 4 vCPUs (Intel Xeon).", "r²SCAN+SOC single point with density of states (5 atoms, 250 k-points, 2,000-point k-mesh for the density of states): 10 s on 16 vCPUs (AMD EPYC).", "Together these used 11 vCPU-minutes."]}}